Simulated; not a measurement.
{"formula": "CaRu(PO4)2", "space_group": "C2/m", "property": "band gap", "method": {"name": "HSE06, without phonons or spin–orbit coupling", "program": "dft", "known_error": "In our one test on a magnet of a 4d or 5d metal HSE06's gap was about 2 eV wider than the measured one, and in 44 magnetic insulators of 3d metals it missed by 0.7 eV on average."}, "notes": ["Whether the gap is direct is judged in the zone of the magnetic cell, which is twice as large as the crystal's primitive cell and folds its bands.", "The remaining notes are on the crystal's structure and ground state.", "r²SCAN can choose the wrong magnetic order, or give one to a crystal that really has none."], "caution": "The crystal's structure or ground state is in some doubt; see the notes after the results.", "structure": {"cell": {"a": 7.902, "b": 5.249, "c": 7.035, "beta": 92.2}, "sites": [["Ca", "2a", 0, 0, 0], ["Ru", "2c", 0, 0, 0.5], ["P", "4i", 0.3627, 0, 0.722], ["O", "4i", 0.243, 0, 0.5436], ["O", "4i", 0.2828, 0, 0.9115], ["O", "8j", 0.0243, 0.2564, 0.2899]], "relaxed_in": "r²SCAN", "starting_structure": "a calculated one from the Open Quantum Materials Database"}, "values": {"band_gap_eV": 2.45, "gap_type": "indirect", "least_direct_gap_eV": 2.49}, "ground_state": {"method": "r²SCAN", "program": "dft", "energy_above_hull_meV_per_atom": 17, "band_gap_eV": 0.85, "magnetic_order": "antiferromagnetic"}, "notes_on_the_results": {"notes": ["The remaining notes are on the crystal's structure and ground state.", "The ground state leaves out spin–orbit coupling, which is strong on Ru, and can change or remove the moments, and with them the order and any gap."]}, "run_times": {"this_property": ["HSE06 single point with band energies (24 atoms, 30 k-points, bands at 8 k-points, spin-polarised): 75 s on 16 vCPUs (AMD EPYC)."]}}